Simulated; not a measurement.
{"formula": "C13H14ClN5", "space_group": "P-1", "property": "electric field gradients and quadrupole couplings", "method": {"name": "r²SCAN+rVV10", "program": "dft", "known_error": "In our tests on 74 crystals, 83 quadrupole couplings of various elements lay typically 10% from the measured ones, and within 25% four times in five, though small ones can be far off."}, "notes": ["The gradients are for atoms at rest. Vzz is the tensor's principal value of largest size. A coupling is the size of eQVzz/h, for the isotope's tabulated quadrupole moment Q (Stone, IAEA, INDC(NDS)-0833, 2021). A site's number counts its element's sites in the structure's order.", "Our tests had no ²H, and no ¹⁴N in a molecule. Where water or a CH₃, NH₃ or NH₄ group turns, a measured coupling is an average, and can be far smaller.", "The remaining notes are on the crystal's structure and ground state.", "In a crystal of molecules, the gap in r²SCAN+rVV10 was typically 35 to 45% narrower than by G₀W₀ in our tests."], "caution": "Some of these results are doubtful; see the notes after them.", "values": {"sites": {"C1": {"Vzz_1e21_V_per_m2": 3.3, "asymmetry": 0.3}, "C2": {"Vzz_1e21_V_per_m2": 3.74, "asymmetry": 0.11}, "C3": {"Vzz_1e21_V_per_m2": 2.89, "asymmetry": 0.33}, "C4": {"Vzz_1e21_V_per_m2": -2.12, "asymmetry": 0.98}, "C5": {"Vzz_1e21_V_per_m2": 1.93, "asymmetry": 0.48}, "C6": {"Vzz_1e21_V_per_m2": 2.18, "asymmetry": 0.8}, "C7": {"Vzz_1e21_V_per_m2": 2.92, "asymmetry": 0.32}, "C8": {"Vzz_1e21_V_per_m2": 2.04, "asymmetry": 0.25}, "C9": {"Vzz_1e21_V_per_m2": 2.63, "asymmetry": 0.34}, "C10": {"Vzz_1e21_V_per_m2": 2.65, "asymmetry": 0.47}, "C11": {"Vzz_1e21_V_per_m2": 2.58, "asymmetry": 0.96}, "C12": {"Vzz_1e21_V_per_m2": 2.82, "asymmetry": 0.36}, "C13": {"Vzz_1e21_V_per_m2": 2.99, "asymmetry": 0.62}, "H1": {"Vzz_1e21_V_per_m2": 2.87, "asymmetry": 0.05, "isotope": "2H", "quadrupole_coupling_size_MHz": 0.198, "highest_NQR_line_MHz": 0.151}, "H2": {"Vzz_1e21_V_per_m2": 2.86, "asymmetry": 0.04, "isotope": "2H", "quadrupole_coupling_size_MHz": 0.197, "highest_NQR_line_MHz": 0.15}, "H3": {"Vzz_1e21_V_per_m2": 2.64, "asymmetry": 0.07, "isotope": "2H", "quadrupole_coupling_size_MHz": 0.183, "highest_NQR_line_MHz": 0.14}, "H4": {"Vzz_1e21_V_per_m2": 2.66, "asymmetry": 0.07, "isotope": "2H", "quadrupole_coupling_size_MHz": 0.184, "highest_NQR_line_MHz": 0.141}, "H5": {"Vzz_1e21_V_per_m2": 2.8, "asymmetry": 0.06, "isotope": "2H", "quadrupole_coupling_size_MHz": 0.194, "highest_NQR_line_MHz": 0.148}, "H6": {"Vzz_1e21_V_per_m2": 2.94, "asymmetry": 0.08, "isotope": "2H", "quadrupole_coupling_size_MHz": 0.203, "highest_NQR_line_MHz": 0.156}, "H7": {"Vzz_1e21_V_per_m2": 2.61, "asymmetry": 0.07, "isotope": "2H", "quadrupole_coupling_size_MHz": 0.181, "highest_NQR_line_MHz": 0.139}, "H8": {"Vzz_1e21_V_per_m2": 2.63, "asymmetry": 0.07, "isotope": "2H", "quadrupole_coupling_size_MHz": 0.182, "highest_NQR_line_MHz": 0.14}, "H9": {"Vzz_1e21_V_per_m2": 2.89, "asymmetry": 0.1, "isotope": "2H", "quadrupole_coupling_size_MHz": 0.2, "highest_NQR_line_MHz": 0.155}, "H10": {"Vzz_1e21_V_per_m2": 2.68, "asymmetry": 0.07, "isotope": "2H", "quadrupole_coupling_size_MHz": 0.185, "highest_NQR_line_MHz": 0.142}, "H11": {"Vzz_1e21_V_per_m2": 2.7, "asymmetry": 0.07, "isotope": "2H", "quadrupole_coupling_size_MHz": 0.187, "highest_NQR_line_MHz": 0.143}, "H12": {"Vzz_1e21_V_per_m2": 2.75, "asymmetry": 0.04, "isotope": "2H", "quadrupole_coupling_size_MHz": 0.19, "highest_NQR_line_MHz": 0.144}, "H13": {"Vzz_1e21_V_per_m2": 2.76, "asymmetry": 0.05, "isotope": "2H", "quadrupole_coupling_size_MHz": 0.191, "highest_NQR_line_MHz": 0.146}, "H14": {"Vzz_1e21_V_per_m2": 2.79, "asymmetry": 0.07, "isotope": "2H", "quadrupole_coupling_size_MHz": 0.193, "highest_NQR_line_MHz": 0.148}, "N1": {"Vzz_1e21_V_per_m2": -10.4, "asymmetry": 0.05, "isotope": "14N", "quadrupole_coupling_size_MHz": 5.12, "highest_NQR_line_MHz": 3.91}, "N2": {"Vzz_1e21_V_per_m2": -10.0, "asymmetry": 0.09, "isotope": "14N", "quadrupole_coupling_size_MHz": 4.96, "highest_NQR_line_MHz": 3.84}, "N3": {"Vzz_1e21_V_per_m2": -8.68, "asymmetry": 0.05, "isotope": "14N", "quadrupole_coupling_size_MHz": 4.29, "highest_NQR_line_MHz": 3.27}, "N4": {"Vzz_1e21_V_per_m2": -9.4, "asymmetry": 0.48, "isotope": "14N", "quadrupole_coupling_size_MHz": 4.65, "highest_NQR_line_MHz": 4.04}, "N5": {"Vzz_1e21_V_per_m2": -10.9, "asymmetry": 0.08, "isotope": "14N", "quadrupole_coupling_size_MHz": 5.37, "highest_NQR_line_MHz": 4.14}, "Cl": {"Vzz_1e21_V_per_m2": 34.8, "asymmetry": 0.1, "Vzz_axis": "towards a neighbouring C", "isotope": "35Cl", "quadrupole_coupling_size_MHz": 68.7, "highest_NQR_line_MHz": 34.4}}}, "structure": {"cell": {"a": 5.844, "b": 7.854, "c": 13.296, "alpha": 85.87, "beta": 83.64, "gamma": 76.68}, "sites": [["C", "2i", 0.0055, 0.4528, 0.3464], ["C", "2i", 0.0447, 0.0175, 0.6415], ["C", "2i", 0.0673, 0.4529, 0.7393], ["C", "2i", 0.0808, 0.091, 0.1931], ["C", "2i", 0.102, 0.9204, 0.7295], ["C", "2i", 0.1073, 0.5922, 0.188], ["C", "2i", 0.1788, 0.2214, 0.9208], ["C", "2i", 0.1894, 0.9001, 0.3702], ["C", "2i", 0.1973, 0.7228, 0.9179], ["C", "2i", 0.2239, 0.219, 0.0313], ["C", "2i", 0.2483, 0.4117, 0.3558], ["C", "2i", 0.2435, 0.7228, 0.0278], ["C", "2i", 0.3575, 0.9256, 0.2922], ["H", "2i", 0.1193, 0.5895, 0.5965], ["H", "2i", 0.183, 0.0277, 0.5814], ["H", "2i", 0.1934, 0.0873, 0.8982], ["H", "2i", 0.2138, 0.5879, 0.8964], ["H", "2i", 0.2531, 0.422, 0.7505], ["H", "2i", 0.2393, 0.8214, 0.4379], ["H", "2i", 0.2444, 0.3488, 0.0492], ["H", "2i", 0.2627, 0.8524, 0.0461], ["H", "2i", 0.2831, 0.8528, 0.7368], ["H", "2i", 0.3157, 0.2737, 0.875], ["H", "2i", 0.3346, 0.7742, 0.872], ["H", "2i", 0.3873, 0.1246, 0.0442], ["H", "2i", 0.4078, 0.6295, 0.0403], ["H", "2i", 0.456, 0.1309, 0.7015], ["N", "2i", 0.0343, 0.1703, 0.0992], ["N", "2i", 0.0551, 0.6725, 0.0959], ["N", "2i", 0.3082, 0.0187, 0.2061], ["N", "2i", 0.338, 0.5478, 0.2038], ["N", "2i", 0.4062, 0.4571, 0.2878], ["Cl", "2i", 0.3577, 0.2938, 0.4627]], "relaxed_in": "r²SCAN+rVV10", "starting_structure": "a measured one from the Crystallography Open Database"}, "ground_state": {"method": "r²SCAN+rVV10", "program": "dft", "energy_above_hull_meV_per_atom": 270, "magnetic_order": "none"}, "notes_on_the_results": {"notes": ["By Löwdin's projections, Cl's p orbital along the axis of Vzz holds 1.28 electrons, and the two across it 1.94 each on average. These counts move charge from anions to cations, so they compare only between sites with like neighbours, and to about 0.03 electron. In our tests such counts followed large changes of a gradient, but not always those of about 10%.", "Where the asymmetry is near 1, Vzz's sign and axis say little.", "The remaining notes are on the crystal's structure and ground state.", "Its volume ends 6% smaller than in the measured structure from which it began. The calculation leaves out thermal and zero-point expansion."]}, "run_times": {"this_property": ["r²SCAN+rVV10 single point with electric field gradients (66 atoms, 80 k-points): 26 s on 16 vCPUs (AMD EPYC).", "r²SCAN+rVV10 single point (66 atoms, 80 k-points): 42 s on 16 vCPUs (AMD EPYC).", "Together these used 18 vCPU-minutes."]}}